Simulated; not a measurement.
{"step": "Al(hfac)(CH3)2* → Al(CH3)2* + hfac*", "abbreviations": {"hfac": "hexafluoroacetylacetonate, C5HO2F6"}, "face": "θ-CuAl₂(001)", "about": "Part of a network of reactions for the thermal atomic layer deposition of CuAl2 on itself. The slab was cut from the crystal at rev-vdW-DF2's lattice (a = 6.044, c = 4.870 Å), and is 7.1 Å thick, with its lowest 55% of atoms held and Al outermost. In rev-vdW-DF2 it had the lowest surface energy of 29 endings of 9 low-index faces that aren't polar, each in its smallest cell, at chemical potentials midway between those of the film's equilibria with its two neighbouring solids. In rev-vdW-DF2's tests of this slab with Cl, CO and an adatom, a finer k-mesh than the energies' moved an energy of adsorption by up to 0.07 eV (5.8%), a wider cell (where the site was the same) by 0.02 eV (1.8%), and more held layers by 0.10 eV (8.0%), where the percentages are of those energies' mean size. The film is taken to be this form of the crystal, though it may grow in another, or be amorphous.", "method": "Plane-wave PAW DFT in our DFT code. rev-vdW-DF2 made the structures and vibrations, from starts that learned potentials proposed, and r²SCAN+rVV10, optB88-vdW and RPBE are single points on those structures. optB88-vdW is close kin to rev-vdW-DF2, so their agreement shows little, and RPBE has no dispersion, so it binds large fragments too weakly. A star marks what is adsorbed. Each fragment is alone in its cell on a clean face, where a film that grows is crowded and rough. Energies are electronic, with no zero-point energy unless they say so. The slab is Al80Cu30, with its lowest 60 atoms held, in a cell of 1.83 nm² by 25 Å, with a dipole correction. Its k-mesh is 2×2 shifted for structures and 3×3 for energies, which are extrapolated from a Gaussian smearing of 0.2 eV. Each energy had a search for lower electronic states. rev-vdW-DF2's also tested for a magnet, and the other methods have spin only where it found one. Wavenumbers are with the slab held still, so by the reduced mass the stretch of a bond to one of its atoms is too low, by up to about half where that atom is much the lighter. Reactants and products are each at their lowest found, and apart, from runs that aren't among those timed here. Free molecules and solids were relaxed in rev-vdW-DF2 too, in cells and meshes of their own, and each method has one cutoff for them and the slab. Atoms count as bonded within 1.22 times the sum of their covalent radii plus 0.1 Å, and hollows of different stacking aren't told apart.", "search": "The learned potential PET-MAD began 32 scans, and refined the lowest, which it also tried at 24 other places. Another learned potential climbed from 32 copies of the lowest tops. DFT tried 3 of the lowest paths, and a lower one may exist. Moves between sites and conformers are taken to be faster than the step. One calculator jumped between all these structures, which is the likely cause of any warning on its trajectory's energy.", "known_errors": ["Against 15 barriers of small molecules on Ru, Rh, Ir and NiAl, derived from measurements (three are those of functionals that match molecular beams, one of them RPBE), the mean absolute error was 0.41 eV (46% of the mean size) in rev-vdW-DF2, 0.50 (55%) in r²SCAN+rVV10, 0.35 (39%) in optB88-vdW and 0.16 (18%) in RPBE. On average rev-vdW-DF2 put the 7 from the gas 0.56 eV (77%) too low, the 5 splittings on the surface 0.29 eV (31%) too low and the 3 recombinations 0.28 eV (22%) too high. In rev-vdW-DF2, 29 differences between them of over 0.2 eV (0.87 on average) were 58% off, and 86% had the right sign. So rev-vdW-DF2 missed our pass mark (0.2 eV and 25%, with differences under 50% off and 85% right in sign). RPBE met it. Trends between faces are barely tested. No measured case had a halogen, a precursor or a large ligand, or was on Mo or a silicide.", "In all 26 whole reactions that were checked against tabulated enthalpies (of metal halides, carbonyls and RuO₄), all four methods put the way from the gaseous precursor to the film too far uphill, by a mean 1.6 to 1.9 eV a molecule (47% to 57% of the mean size). Their spread doesn't show this error, and how it's shared among the steps is unknown.", "A random 162 steps were searched again on PET-MAD alone, about three times as hard and from another seed. In rev-vdW-DF2 its top was over 0.1 eV lower (about 14% of a typical barrier) in 24, and that much higher in 11. Only 10 of the lower ones were converged saddles that lead to the products, and those were at most 0.5 eV lower.", "As a test of the program alone, VASP made r²SCAN+rVV10 single points on the same structures for 1099 steps of smaller fragments without spin. Its barriers differed from our DFT code's by a mean 0.004 eV (0.6% of their mean size), and by at most 0.03."], "outcome": "The top is a saddle that was converged on DFT's forces, with a negative curvature along its mode. DFT relaxations from its two sides gave the structures before and after it. Those could stop at 0.05 eV/Å, so either may be a shelf and no true minimum.", "top_above_the_reactants_eV": {"rev-vdW-DF2": 0.74, "r²SCAN+rVV10": 0.64, "optB88-vdW": 0.82, "RPBE": 0.8, "range": "0.18 eV, 24% of their mean size (0.18 eV without RPBE)"}, "top_above_the_free_molecule_eV": {"rev-vdW-DF2": -1.75, "r²SCAN+rVV10": -1.98, "optB88-vdW": -1.93, "RPBE": 0.2, "range": "2.18 eV, 149% of their mean size (0.23 eV without RPBE)", "signs": "differ, but only by RPBE's"}, "reaction_energy_eV": {"rev-vdW-DF2": 0.35, "r²SCAN+rVV10": 0.34, "optB88-vdW": 0.39, "RPBE": 0.34, "range": "0.05 eV, 14% of their mean size (0.05 eV without RPBE)", "signs": "agree"}, "rates": {"about": "By transition-state theory, at kT/h over the highest in free energy of the top and the two sides, with no tunnelling, diffusion or count of equivalent paths. Where two fragments meet, a constant is per site, and is to be multiplied by both coverages. The adsorbate's atoms vibrate harmonically on a rigid slab, with imaginary modes and those under 50 cm⁻¹ raised to that, which understates the entropy of what is loosely bound.", "°C": [200, 300, 400], "forward": {"rev-vdW-DF2_zero_point_change_to_the_top_eV": -0.04, "rev-vdW-DF2_prefactor_over_the_top_at_300_°C_per_s": "6.0e+12", "log10_rate_constant_per_s": {"rev-vdW-DF2": [5.2, 6.6, 7.5], "r²SCAN+rVV10": [6.3, 7.5, 8.3], "optB88-vdW": [4.3, 5.8, 6.9], "RPBE": [4.5, 6.0, 7.1], "range": [2.0, 1.7, 1.4], "range_without_RPBE": [2.0, 1.7, 1.4]}}, "backward": {"rev-vdW-DF2_zero_point_change_to_the_top_eV": 0.04, "rev-vdW-DF2_prefactor_over_the_top_at_300_°C_per_s": "6.5e+12", "log10_rate_constant_per_s": {"rev-vdW-DF2": [8.2, 9.0, 9.6], "r²SCAN+rVV10": [9.2, 9.8, 10.3], "optB88-vdW": [7.7, 8.6, 9.3], "RPBE": [7.4, 8.4, 9.1], "range": [1.8, 1.4, 1.2], "range_without_RPBE": [1.5, 1.2, 1.0]}}, "from_the_gas": {"about": "Of an ideal gas that is trapped at every collision, and then either leaves or takes this step, on 15 sites a nm².", "collisions_per_site_and_s_at_10_Pa": [5000.0, 4500.0, 4200.0], "log10_chance_per_collision": {"rev-vdW-DF2": [0.0, 0.0, 0.0], "r²SCAN+rVV10": [0.0, 0.0, 0.0], "optB88-vdW": [0.0, 0.0, 0.0], "RPBE": [-9.5, -9.1, -8.8], "range": [9.5, 9.1, 8.8], "range_without_RPBE": [0.0, 0.0, 0.0]}}}, "in_rev-vdW-DF2": {"apart": {"Al(hfac)(CH3)2*": "O to 1 Al (×2); C to 1 Al", "Al(CH3)2*": "Al to 4 Al and 1 Cu; C to 1 Al", "hfac*": "O to 2 Al (×2); C to 1 Al (×2); C to 2 Al"}, "along_the_path": {"before": {"eV_against_the_top_on_the_structures_mesh": -0.45, "parting_Al1–O15_Å": 1.89, "bonded": "Al to 3 Al and 1 Cu; C to 1 Al (×2); O to 2 Al; O to 1 Al"}, "top": {"eV_against_the_top_on_the_structures_mesh": 0.0, "parting_Al1–O15_Å": 3.16, "bonded": "Al to 3 Al and 1 Cu; C to 1 Al (×2); O to 2 Al; O to 1 Al"}, "after": {"eV_against_the_top_on_the_structures_mesh": -0.06, "parting_Al1–O15_Å": 3.58, "bonded": "Al to 3 Al and 1 Cu; C to 1 Al (×2); O to 2 Al (×2)"}}, "at_the_top": {"bonds_to_the_slab_Å": {"Al1–Cu(s)": [2.55], "Al1–Al(s)": [2.61, 2.69, 3.06], "C6–Al(s)": [2.35], "O10–Al(s)": [1.9, 1.91], "C11–Al(s)": [2.11], "O15–Al(s)": [1.84]}, "own_bonds_Å": {"Al1–C2": 1.97, "Al1–C6": 2.09, "O10–C11": 1.49, "C11–C12": 1.48, "C12–C14": 1.34, "C14–O15": 1.35, "C14–C16": 1.51, "C16–F17": 1.36, "C16–F18": 1.35, "C16–F19": 1.38, "C11–C20": 1.52, "C20–F21": 1.37, "C20–F22": 1.35, "C20–F23": 1.36}, "bader_charge_e": -2.42, "bader_charges_e": {"Al1": 1.76, "C2": -0.7, "C6": -0.87, "O10": -1.4, "C11": -0.09, "C12": -0.04, "C14": 0.58, "O15": -1.36, "C16": 1.71, "F17": -0.62, "F18": -0.63, "F19": -0.64, "C20": 1.68, "F21": -0.67, "F22": -0.64, "F23": -0.62}, "work_function_eV": {"clean": 4.06, "with_it": 4.33}, "d_band_centre_of_the_bonded_atoms_when_clean_eV": -3.81, "largest_move_of_a_slab_atom_Å": 0.54, "wavenumbers_cm-1": "9i 40 45 51 58 66 73 94 104 130 140 147 149 155 164 184 188 219 238 248 267 286 350 359 363 429 459 479 481 498 515 546 564 578 612 621 623 644 649 675 684 721 751 812 829 923 1000 1026 1055 1081 1105 1122 1167 1175 1206 1261 1325 1368 1381 1388 1394 1643 2886 2928 2937 2994 2998 3024 3102", "structure_Å": "Al1 0.00 0.00 1.69; C2 0.63 1.05 3.24; H3 1.31 0.47 3.87; H4 -0.24 1.35 3.84; H5 1.15 1.98 2.94; C6 -0.57 -1.85 2.49; H7 0.35 -1.99 3.08; H8 -1.39 -1.52 3.16; H9 -0.84 -2.88 2.19; O10 2.07 -2.94 1.26; C11 3.29 -3.47 1.94; C12 4.00 -2.49 2.79; H13 4.68 -2.92 3.53; C14 3.88 -1.15 2.73; O15 3.12 -0.47 1.85; C16 4.65 -0.24 3.65; F17 3.83 0.43 4.50; F18 5.56 -0.89 4.40; F19 5.33 0.72 2.94; C20 2.82 -4.59 2.86; F21 1.90 -5.41 2.26; F22 3.86 -5.37 3.25; F23 2.21 -4.15 3.99; Cu(s) 0.50 -0.19 -0.80; Al(s) -1.53 1.36 0.07; Al(s) -1.06 -1.96 0.19; Al(s) 2.43 -1.30 0.36; Al(s) 1.39 -4.09 -0.09; Al(s) 4.50 -3.85 0.26"}}, "notes": ["Whatever has over nine atoms other than H is in a wider cell than the rest. Each energy is taken against its own cell's clean slab.", "No barrier was sought between the gas and its adsorbed state."], "notes_on_the_results": {"doubts": ["hfac* moves an atom of the slab by 0.89 Å, so it doesn't simply lie on the face as that was cut."]}, "run_times": ["a search for a fragment's poses with the learned potential PET-MAD (133 atoms): 1,391 s on 16 vCPUs (AMD EPYC).", "a search for a step's saddles with the learned potential PET-MAD (133 atoms): 1,883 s on 16 vCPUs (AMD EPYC).", "rev-vdW-DF2 search for a saddle and its ends in our DFT code, with the learned potential PET-MAD choosing the steps, 2 runs (133 atoms): 713 to 1,105 s each on 16 vCPUs (AMD EPYC).", "rev-vdW-DF2 relaxation of a slab in our DFT code (110 atoms): 31 s on 16 vCPUs (AMD EPYC).", "rev-vdW-DF2 single point on a slab in our DFT code, with a search for lower electronic states, 3 runs (110 to 133 atoms): 31 to 285 s each on 16 vCPUs (AMD EPYC).", "r²SCAN+rVV10 single point on a slab in our DFT code, with a search for lower electronic states, 2 runs (110 to 133 atoms): 165 to 292 s each on 16 vCPUs (AMD EPYC).", "optB88-vdW single point on a slab in our DFT code, with a search for lower electronic states, 2 runs (110 to 133 atoms): 66 to 104 s each on 16 vCPUs (AMD EPYC).", "RPBE single point on a slab in our DFT code, with a search for lower electronic states, 2 runs (110 to 133 atoms): 41 to 81 s each on 16 vCPUs (AMD EPYC).", "searches for saddles and their ends with a learned potential, and not DFT (133 atoms): 30 s on one shared H100.", "rev-vdW-DF2 force constants of an adsorbate by finite differences in our DFT code, 4 runs (133 atoms): 755 to 1,251 s each on 16 vCPUs (AMD EPYC)."]}